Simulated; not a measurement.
{"formula": "BaMgAsF", "space_group": "P4/nmm", "property": "point defect", "of": {"defect": "Mg vacancy"}, "method": {"name": "DD-RSH-CAM supercell at one k-point, with the atoms held where r²SCAN left them after a search in PBEsol, and corrected for its size", "program": "VASP 6.6.1, with our DFT code for the band gap and the permittivities, and pydefect 0.10.1 for the correction"}, "notes": ["Charges from +4 to −2 were calculated, in a supercell of 48 atoms whose images lie 9.8 Å apart. There, at one mean-value k-point, away from Γ, VASP relaxed 25 defect structures with PBEsol, and then, with r²SCAN, the best at each charge that the defect held. A relaxation stops, often at its first step in the second functional, once it is predicted to gain under 4 meV more in the first or 8 meV in the second, and that gain is counted. One that runs out of steps may have up to 50 meV left. The size correction (after Kumagai and Oba) uses a static permittivity of 13.1 to 13.7 by axis.", "VASP then ran DD-RSH-CAM on four of the defect's structures and on the perfect cell, with the atoms held. Those are the states that were stable in r²SCAN or might become so, and the hybrid hasn't tested any other charge. The valence-band top is the perfect cell's highest level, moved by r²SCAN's step from its k-point to the true top, and the gap of 2.6 eV is DD-RSH-CAM's by our DFT code. DD-RSH-CAM's share of exact exchange falls from 100% at short range to 18% at long range, which is the inverse of the crystal's electronic permittivity, and is half way between at 0.4 Å.", "At a charge of 0 or above, the vacancy's holes can bond the anions around it in many ways. So further starting structures brought those anions together, or moved one towards the empty site. The most promising new structures, if any, were also relaxed in r²SCAN, and count where it finds them clearly lower. A still lower one isn't ruled out.", "In our tests on seven alkali halides, DD-RSH-CAM's gap was within 0.45 eV of the measured one in five, and 0.8 and 1.3 eV too wide in the two fluorides. So this gap may be too wide, and levels may lie nearer one edge or both than is given.", "The remaining notes are on the crystal's structure and ground state.", "The gap in r²SCAN is typically 20 to 30% too narrow, by our tests."], "caution": "Some of these results are doubtful; see the notes after them.", "values": {"host_band_gap_eV": 2.63, "stable_charges": null, "transition_levels": [{"charges": "+2/0", "above_valence_band_eV": null, "below_conduction_band_eV": null}, {"charges": "0/-2", "above_valence_band_eV": 0.83, "below_conduction_band_eV": 1.8}]}, "structure": {"origin_choice": 2, "cell": {"a": 4.397, "c": 9.608}, "sites": [["Ba", "2c", 0.25, 0.25, 0.346], ["Mg", "2a", 0.75, 0.25, 0], ["As", "2c", 0.25, 0.25, 0.8401], ["F", "2b", 0.75, 0.25, 0.5]], "relaxed_in": "r²SCAN", "starting_structure": "a calculated one, made by putting other elements into a structure from the Materials Project or the Crystallography Open Database and relaxing it with the learned potential PET-OMat"}, "ground_state": {"method": "r²SCAN", "program": "our DFT code", "energy_above_hull_meV_per_atom": 0, "magnetic_order": "none"}, "notes_on_the_results": {"notes": ["As the Fermi level rises through the gap, the defect's charge seems to go from +2 to 0, then −2. (+2/0) isn't settled: at a charge of +1, its electron might trap itself in so polar a crystal, and no distortion that would trap it was calculated. Whatever that state's energy, the charges +2 and 0 cross 0.72 eV above the valence-band top and 1.91 eV below the conduction-band bottom. The charge of 0 may not be stable at all, since the state at a charge of +1 may lie lower. (0/−2) lies 0.83 eV above the valence-band top and 1.80 eV below the conduction-band bottom. It takes more than one electron at once, but there the charge −1 lies 0.01 eV higher, so near that a negative U isn't shown.", "Counting from the valence-band top, the study from r²SCAN's energies, in HSE06's gap of 2.2 eV, has (+2/−1) unsettled at 0.34 eV; (−1/−2) at 0.75 eV. That puts (−1/−2) 1.45 eV below HSE06's conduction-band bottom. That study's energy at a charge of −1 isn't plain r²SCAN's, whose self-interaction tends to spread a carrier. The trapped hole's energy is taken from its orbital, as calculated in the same structure without that carrier.", "At a charge of −2, its 4 nearest As (at first 2.68 Å away) move about 0.15 Å outwards, and its 4 nearest Mg (at first 3.11 Å away) move about 0.2 Å inwards. At a charge of 0, its 4 nearest As (at first 2.68 Å away) move by up to 0.3 Å outwards and 0.8 Å inwards, and its 4 nearest Mg (at first 3.11 Å away) move by up to 0.4 Å outwards and 0.2 Å inwards, and two As have formed a bond of 2.75 Å. At a charge of +2, one As atom nearby moves 2.5 Å, into the empty site, and then has 3 As at 2.63 to 2.81 Å and 3 Mg at 3.04 to 3.21 Å.", "With self-interaction taken out, the study in r²SCAN traps a hole 0.75 eV from the valence-band top, at a charge of −1. Methods can differ by half an eV or more on such a carrier, even on one structure.", "At a charge of +2 it has in effect become As on Mg's site beside a vacancy of As. No barrier to that change was calculated, so a plain vacancy may persist, with other levels. Only the nearest neighbours are listed, so longer bonds may be left out."], "on_the_method": {"known_error": "This sort of defect wasn't checked systematically, but donors' levels deeper than 0.1 eV were 0.4 eV from measured ones on average, and anion vacancies' 0.2 eV."}}, "run_times": {"this_property": ["Our DFT code, r²SCAN DFPT permittivity and Born charges with their ground state (8 atoms, 72 k-points, further k-points of its own for the field's response): 53 s on 4 vCPUs (AMD EPYC).", "Our DFT code, RPA@r²SCAN dielectric matrix at one q-point with its ground state (8 atoms, 4 k-points, 775 empty bands, 150 eV screening cutoff): 11 s on 16 vCPUs (AMD EPYC).", "Our DFT code, DD-RSH-CAM single point (8 atoms, 64 k-points): 16 s on 16 vCPUs (AMD EPYC).", "Our DFT code, r²SCAN single point (8 atoms, 64 k-points): 8 s on 4 vCPUs (AMD EPYC).", "Our DFT code, HSE06 single point (8 atoms, 64 k-points): 23 s on 16 vCPUs (AMD EPYC).", "Our DFT code, r²SCAN single point with band energies (8 atoms, 147 k-points, bands at 4 k-points): 8 s on 4 vCPUs (AMD EPYC).", "Our DFT code, r²SCAN DFPT Γ-point phonons, permittivity and Born charges with their ground state (8 atoms, 72 k-points, further k-points of its own for the field's response): 32 s on 16 vCPUs (AMD EPYC).", "pydefect, finite-size charge corrections, 34 runs: 2 to 4 s each on 4 vCPUs, summing to 1.7 min.", "Its runs, timed or not, include those on the perfect crystal, and the semilocal search for the defect's structures."]}}